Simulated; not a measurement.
{"formula": "SiAs2", "space_group": "Pbam", "property": "point defect", "of": {"defect": "S on As's site", "site": ["As", "4h", 0.0472, 0.8896, 0.5]}, "method": {"name": "HSE06 supercell at one k-point, with the atoms held where r²SCAN+rVV10 left them after a search in PBEsol, and corrected for its size", "program": "VASP 6.6.1, with our DFT code for the band gap and the permittivities, and pydefect 0.10.1 for the correction", "known_error": "Twenty donors' levels were 0.13 eV from measured ones on average, but the eight deeper than 0.1 eV were 0.3 off and the worst 1.2."}, "notes": ["Only the nearest neighbours are listed, so longer bonds may be left out.", "The remaining notes are on the crystal's structure and ground state.", "The gap in r²SCAN+rVV10 is typically 20 to 30% too narrow, by our tests."], "caution": "Some of these results are doubtful; see the notes after them.", "structure": {"cell": {"a": 10.171, "b": 15.047, "c": 3.65}, "sites": [["Si", "4g", 0.0918, 0.1462, 0], ["Si", "4h", 0.1897, 0.7641, 0.5], ["As", "4g", 0.1671, 0.2942, 0], ["As", "4g", 0.2277, 0.5449, 0], ["As", "4h", 0.0472, 0.8896, 0.5], ["As", "4h", 0.0983, 0.6141, 0.5]], "relaxed_in": "r²SCAN+rVV10", "starting_structure": "a calculated one from the Materials Project"}, "values": {"host_band_gap_eV": 1.5, "stable_charges": [1, -1], "further_charges_may_be_stable": true, "transition_levels": [{"charges": "+1/-1", "above_valence_band_eV": 1.44, "below_conduction_band_eV": 0.06}]}, "ground_state": {"method": "r²SCAN+rVV10", "program": "our DFT code", "energy_above_hull_meV_per_atom": 0, "magnetic_order": "none"}, "notes_on_the_results": {"notes": ["Charges from +1 to −1 were calculated, in a supercell of 72 atoms whose images lie 10.2 Å apart. There, at one mean-value k-point, away from Γ, VASP relaxed eleven defect structures with PBEsol, and then, with r²SCAN+rVV10, the best at each charge that the defect held. A relaxation stops, often at its first step in the second functional, once it is predicted to gain under 4 meV more in the first or 8 meV in the second, and that gain is counted. One that runs out of steps may have up to 50 meV left. The size correction (after Kumagai and Oba) uses a static permittivity of 9.1 to 12.5 by axis. Of three sites it is on the one that is lowest at a charge of +1, by 0.04 and 0.48 eV in PBEsol. Its other charges were started only there, and on another site its levels may differ. Of the four sites that As has, only three were calculated.", "VASP then ran HSE06 on two of the defect's structures and on the perfect cell, with the atoms held. Those are the states that were stable in r²SCAN or might become so, and the hybrid hasn't tested any other charge. The valence-band top is the perfect cell's highest level, moved by r²SCAN's step from its k-point to the true top, and the gap of 1.5 eV is HSE06's by our DFT code.", "As the Fermi level rises through the gap, the defect's charge goes from +1 to −1. (+1/−1) lies 1.44 eV above the valence-band top and 0.06 eV below the conduction-band bottom. It takes more than one electron at once, but there the charge 0 lies 0.02 eV higher by a hydrogen-like estimate, so near that a negative U isn't shown.", "Counting from the valence-band top, the study from r²SCAN+rVV10's energies, in the same gap, has (+1/−1) at 1.37 eV.", "At a charge of +1, it has 3 Si at 2.29 Å, where As had 3 Si at 2.37 Å, and lies 0.3 Å off the site. At a charge of −1, it has 2 Si at 2.15 to 2.35 Å, where As had 3 Si at 2.37 Å (of which 1 Si is now 2.81 Å away), and lies 0.5 Å off the site.", "At a charge of −1 the extra electrons spread widely from each of the search's usual starting structures that settled in PBEsol, whose conduction band lies too low. So four distorted starting structures were relaxed again at a k-point where that band lies 0.25 eV higher. The lowest structure that kept those electrons localised was relaxed in r²SCAN+rVV10 at the usual k-point, and kept them there too.", "The level (+1/−1) lies so near the conduction-band bottom that the charge −1 may not be stable."]}, "run_times": {"this_property": ["Our DFT code, r²SCAN single point (24 atoms, 20 k-points): 8 s on 16 vCPUs (AMD EPYC).", "Our DFT code, r²SCAN single point (24 atoms, 72 k-points): 31 s on 4 vCPUs (Intel Xeon 6975P-C).", "Our DFT code, r²SCAN single point with band energies, 4 runs (24 atoms): from 23 s (20 k-points, bands at 15 k-points) to 31 s (20 k-points, bands at 7 k-points) on 4 vCPUs, summing to 1.9 min.", "Our DFT code, HSE06 single point with band energies (24 atoms, 32 k-points, bands at 2 k-points): 4.0 min on 32 vCPUs (AMD EPYC).", "Our DFT code, r²SCAN DFPT Γ-point phonons, permittivity and Born charges with their ground state (24 atoms, 40 k-points, further k-points of its own for the field's response): 4.3 min on 16 vCPUs (AMD EPYC).", "pydefect, finite-size charge corrections, 13 runs: 2 to 3 s each on 4 vCPUs, summing to 29 s.", "Its runs, timed or not, include those on the perfect crystal, and the semilocal search for the defect's structures."]}}